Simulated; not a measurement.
{"formula": "CrTa2O6", "space_group": "P2_1/c", "property": "electric field gradients and quadrupole couplings", "method": {"name": "r²SCAN+U (U = 1 eV on Cr)", "program": "dft", "known_error": "In our tests on 74 crystals, none a known magnet or with a U, 83 quadrupole couplings lay typically 10% from the measured ones, but small ones can be far off, and in four salts with nearly degenerate d orbitals Fe's Mössbauer splittings were mostly 1.6 to 3 times too large."}, "notes": ["The gradients are for atoms at rest. Vzz is the tensor's principal value of largest size. A coupling is the size of eQVzz/h, for the isotope's tabulated quadrupole moment Q (Stone, IAEA, INDC(NDS)-0833, 2021). A site's number counts its element's sites in the structure's order.", "Spin–orbit coupling is left out, which can move the gradients at and beside Ta. In our tests it moved some heavy elements' by next to nothing, and Bi's in Bi₂Se₃ by over half.", "The gradients are those of the magnetic state, whose order, uneven filling of the orbitals or slight distortion can give a site a gradient or an asymmetry that the structure's symmetry forbids. Where it makes a site's atoms differ, the largest is given. An NQR line leaves out the hyperfine field of that order, which would split it.", "The remaining notes are on the crystal's structure and ground state.", "In our tests on oxides, the gap in r²SCAN with a U missed measured ones by 0.5 eV on average, and was about as often too wide as too narrow.", "r²SCAN+U can choose the wrong magnetic order, or give one to a crystal that really has none.", "With a U, an order of the d orbitals can distort a crystal far more than it really does."], "caution": "The crystal's structure or ground state is in some doubt; see the notes after the results.", "values": {"sites": {"Cr": {"Vzz_1e21_V_per_m2": 6.48, "asymmetry": 0.69, "isotope": "53Cr", "quadrupole_coupling_size_MHz": 23.5, "highest_NQR_line_MHz": 12.7}, "Ta": {"Vzz_1e21_V_per_m2": 11.5, "asymmetry": 0.28, "isotope": "181Ta", "quadrupole_coupling_size_MHz": 881, "highest_NQR_line_MHz": 187}, "O1": {"Vzz_1e21_V_per_m2": -3.76, "asymmetry": 0.5, "Vzz_axis": "at 89° to its shortest bond (to Ta)", "isotope": "17O", "quadrupole_coupling_size_MHz": 2.33, "highest_NQR_line_MHz": 0.668}, "O2": {"Vzz_1e21_V_per_m2": 2.52, "asymmetry": 0.66, "Vzz_axis": "towards a neighbouring Cr", "isotope": "17O", "quadrupole_coupling_size_MHz": 1.56, "highest_NQR_line_MHz": 0.437}, "O3": {"Vzz_1e21_V_per_m2": -3.04, "asymmetry": 0.66, "Vzz_axis": "at 89° to its shortest bond (to Ta)", "isotope": "17O", "quadrupole_coupling_size_MHz": 1.88, "highest_NQR_line_MHz": 0.527}}}, "structure": {"cell": {"a": 4.748, "b": 4.756, "c": 10.318, "beta": 116.14}, "sites": [["Cr", "2a", 0, 0, 0], ["Ta", "4e", 0.3322, 0.0163, 0.3326], ["O", "4e", 0.0266, 0.1867, 0.8264], ["O", "4e", 0.3103, 0.6893, 0.9989], ["O", "4e", 0.3912, 0.226, 0.1839]], "relaxed_in": "r²SCAN+U (U = 1 eV on Cr)", "starting_structure": "a calculated one from the Materials Project"}, "ground_state": {"method": "r²SCAN+U", "program": "dft", "energy_above_hull_meV_per_atom": 22, "magnetic_order": "antiferromagnetic"}, "notes_on_the_results": {"notes": ["By Löwdin's projections, O1's p orbital along the axis of Vzz holds 1.73 electrons, and the two across it 1.65 each on average; O2's p orbital along the axis of Vzz holds 1.63 electrons, and the two across it 1.68 each on average; O3's p orbital along the axis of Vzz holds 1.70 electrons, and the two across it 1.64 each on average. These counts move charge from anions to cations, so they compare only between sites with like neighbours, and to about 0.03 electron. In our tests an imbalance of under 0.2 electron followed the gradient poorly.", "The remaining notes are on the crystal's structure and ground state.", "The crystal's relaxation began in space group C2/m with 18 atoms in the primitive cell, and didn't keep that symmetry.", "The lowest calculated mixture of competing phases rests on the fitted energy of Cr, with which that metal's compounds are usually off by 0.1 eV for each of its atoms, and seldom by over 0.3. Alloys and other metal-rich compounds of Cr are left out in r²SCAN+U, and one of them might lower the mixture.", "The electrons with a U may settle in several states, and this is the lowest that a search found in this cell."]}, "run_times": {"this_property": ["r²SCAN+U single point with electric field gradients (36 atoms, 120 k-points, spin-polarised): 2.1 min on 16 vCPUs (Intel Xeon).", "r²SCAN+U single point (36 atoms, 120 k-points, spin-polarised): 3.6 min on 16 vCPUs (Intel Xeon).", "Together these used 92 vCPU-minutes."]}}